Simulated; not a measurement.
{"property": "XPS core-level shifts at a defect", "host": "4H-SiC", "formula": "SiC", "space_group": "P6_3mc", "defect": "Si on a site of C next to vanadium (V, which isn't a vacancy) on a site of Si", "symbol": "Si_C–V_Si(+1)", "charge": 1, "series": ["Core-level shifts of V in 4H-SiC", "Core-level shifts of the host's atoms around a guest on a site of Si next to Si on a site of C in 4H-SiC"], "method": "Every value is calculated by DFT, and not measured, in the plane-wave PAW program VASP 6.6.1. The cell has 160 sites, on a lattice from r²SCAN in our DFT code, with one mean-value k-point, a cutoff of 410 eV and the PAW files C, Si_GW and V_sv. The start is the lowest state of this charge in an earlier search of many sites, shapes and spins, in r²SCAN and HSE06. Its relaxation is in the meta-GGA r²SCAN, as a closed shell. That state's bonds, charges and core levels are used to choose at most three atoms, within 5.5 Å of the defect. On that structure, r²SCAN, the screened hybrid HSE06 and the GGA PBEsol give each one's binding energy as the difference of two total energies (ΔSCF), without and with a whole core hole. Its electron leaves the cell, the valence electrons relax, and the atoms and the other core electrons are held. The hole has no spin, and there is no spin–orbit coupling. Such an energy holds a constant of the PAW file, so only its shift is given, from a reference in the same supercell. Our own code aligns each cell with the perfect one by its far atoms' core levels, and takes out the potential of a charged defect's images, as Kumagai and Oba's point charges (Phys. Rev. B 89, 195205) in the crystal's calculated static permittivity. Bader charges are from critic2, with the smooth valence density summed in the whole density's basins, so they can differ from all-electron ones. The warm-ups start from neutral atoms' density, which in a charged cell draws a harmless warning from VASP's mixer (BRMIX).", "definitions": "A positive shift is to a higher binding energy. It's that between two peaks of one sample, with one Fermi level, in the limit of few defects. A defect that moves the Fermi level also moves all the peaks together, which isn't counted. A charged defect's own potential is counted, with no screening by free carriers or by a nearby defect of the other sign. The initial-state part is from the Kohn–Sham core level in the ground state, and the screening part is the rest, which is negative where the electrons screen the hole better than at the reference. The final state is the one that an SCF with a closed shell reached, and there are no satellites, widths or intensities. Few atoms lie beside a dilute defect, so a shift doesn't show that its peak could be seen. A small v is a vacancy.", "lab_check": "This method missed its lab check, whose mark was a mean miss of 25%. On 36 shifts of a host's atom with one or two known bonds changed, r²SCAN's mean miss was 0.63 eV, or 56% of the measured shifts' mean size (59% in HSE06 and 52% in PBEsol). Of the 34 that were measured at 0.3 eV or more, it gave 33 the right sign and 1 almost no shift, but it gave the smaller shift of Si–H in silicon the wrong sign. All are lines of O, C, Si, Ge or As, so no metal's line was checked, and none was measured at a lone defect in a bulk crystal. They are of the same bond at a surface, at an interface or in a film, where its strain, screening and charge differ. Our shift was too large in 13 of the 14 where our defect was charged (mostly O–H), and too small in 15 of the 22 where it was neutral. On 6 shifts between two forms of a guest, mostly in heavily doped or implanted samples, r²SCAN's mean miss was 2.55 eV (89%), with every sign right. Most of that miss is from two shifts in SiO₂ between forms of opposite charge, which it made about 2.5 times too large.", "known_error": "In our tests in r²SCAN, a cell about twice as large moved 35 shifts at 16 charged defects by a mean 0.02 eV (1.5% of their mean size) and at most 0.08, and 12 shifts at 6 neutral ones by a mean 0.04 eV (6%) and at most 0.15, at a deep defect in silicon. A cutoff of 600 eV with harder PAW files for the light elements moved 20 shifts by a mean 0.01 eV (0.7%). Like atoms' core levels in the perfect cells differ by up to 0.04 eV, and mostly by under 0.01, so a shift of under 0.1 eV means little. Searching 61 defects again, with three times the random moves, found a lower state at 7 of their 183 stable charges (4%).", "notes": ["In our tests on a few gas molecules, the frozen core of this PAW file for Si made Si 2p shifts about 10% larger than all-electron ΔSCF's in PySCF with bonds to F or Cl, and about 20% with bonds to O."], "lines": [{"line": "V 2p", "atom": "V2", "which": "the defect's own V", "neighbours_in_r²SCAN": "4 C at 1.91 to 2.37 Å and 4 Si at 2.29 to 2.63 Å", "against": "the line of V_Si(+1) in the same crystal", "note": "With the hole the far atoms feel only part of the charge that they do of a hole in the perfect crystal (56% in r²SCAN and 52% in PBEsol). So some charge may have fallen towards that hole, or another final state may lie close by, and this shift is less sure. With the hole in the reference the lowest empty level lies only 0.17 eV in PBEsol above the highest filled one, at this k-point. So some charge may have fallen towards that hole, or another final state may lie close by, and this shift is less sure.", "shift_eV": {"r²SCAN": -0.86, "HSE06": -0.92, "PBEsol": -0.79}, "agreement_between_methods": "The three methods agree on the sign. They span 0.13 eV, or 15% of their mean size.", "parts_in_r²SCAN_eV": {"initial_state": -0.77, "screening": -0.09}, "alignment_and_images_included_in_r²SCAN_eV": 0.05, "reference_sites_in_r²SCAN": [{"neighbours": "4 C at 1.91 to 1.92 Å", "Bader_charge_e": 1.62}]}, {"line": "Si 2p", "atom": "Si1", "which": "part of the defect itself, on no site of Si's own or sharing one", "neighbours_in_r²SCAN": "3 Si at 2.20 Å and 1 V at 2.29 Å", "against": "the mean line of Si's sites in the perfect crystal", "shift_eV": {"r²SCAN": -2.47, "HSE06": -2.36, "PBEsol": -2.2}, "agreement_between_methods": "The three methods agree on the sign. They span 0.27 eV, or 12% of their mean size.", "parts_in_r²SCAN_eV": {"initial_state": -1.94, "screening": -0.53}, "alignment_and_images_included_in_r²SCAN_eV": 0.39, "reference_sites_in_r²SCAN": [{"share": 0.5, "neighbours": "4 C at 1.88 to 1.89 Å", "Bader_charge_e": 2.74, "shift_from_the_mean_eV": -0.02}, {"share": 0.5, "neighbours": "4 C at 1.89 to 1.90 Å", "Bader_charge_e": 2.73, "shift_from_the_mean_eV": 0.02}]}, {"line": "C 1s", "atom": "C4", "which": "the C whose bonds the defect changes most, or one of several such, which is on or near a site of its own, 1.9 Å from the nearest part of the defect", "neighbours_in_r²SCAN": "3 Si at 1.88 to 1.91 Å and 1 V at 1.91 Å", "against": "the line of C on the same kind of site in the perfect crystal", "shift_eV": {"r²SCAN": 0.27, "HSE06": 0.35, "PBEsol": 0.25}, "shift_from_the_mean_line_of_all_its_sites_eV": {"r²SCAN": 0.24, "HSE06": 0.33, "PBEsol": 0.22}, "agreement_between_methods": "The three methods agree on the sign. They span 0.10 eV, or 34% of their mean size.", "parts_in_r²SCAN_eV": {"initial_state": 0.65, "screening": -0.38}, "alignment_and_images_included_in_r²SCAN_eV": 0.38, "reference_sites_in_r²SCAN": [{"is_this_atom's": true, "share": 0.5, "neighbours": "4 Si at 1.88 to 1.90 Å", "Bader_charge_e": -2.73, "shift_from_the_mean_eV": -0.03}, {"share": 0.5, "neighbours": "4 Si at 1.89 Å", "Bader_charge_e": -2.73, "shift_from_the_mean_eV": 0.03}]}], "structure_in_r²SCAN": {"shape": "One Si lies 0.31 Å from a 4-fold site of C, with 3 Si at 2.20 Å and 1 V at 2.29 Å. One V lies 0.71 Å from a 4-fold site of Si, with 4 C at 1.91 to 2.37 Å and 4 Si at 2.29 to 2.63 Å. Those two atoms are 2.29 Å apart. The site of C that holds Si is of kind 2 of 2, which has 4 Si at 1.89 Å in the perfect crystal. The site of Si that holds V is of kind 1 of 2, which has 4 C at 1.88 to 1.89 Å in the perfect crystal.", "largest_force_eV_per_Å": 0.02, "triplet_above_the_closed_shell_at_this_structure_and_k_point_eV": 1.24, "nearest_and_most_shifted_atoms": {"columns": "atom, x, y and z (Å from the defect's middle), and initial-state shift (eV; C 1s, Si 2p and V 2p) from its own site in the perfect crystal, or for one of the defect's own atoms from its reference", "rows": ["Si1 0.000 0.002 1.144 -1.94", "V2 0.000 -0.002 -1.143 -0.77", "C3 -0.001 -1.915 -1.092 +0.64", "C4 -1.658 0.955 -1.094 +0.65", "C5 1.661 0.958 -1.091 +0.62", "Si6 0.002 1.970 2.121 -0.18", "Si7 1.707 -0.979 2.122 -0.17", "Si8 -1.709 -0.986 2.119 -0.15", "C9 0.000 0.001 -3.515 +1.34", "Si10 -0.001 -1.865 -3.001 +0.65", "Si11 -1.616 0.930 -3.002 +0.65", "Si12 1.618 0.934 -3.000 +0.65", "C13 -1.576 2.723 1.458 +0.27", "C14 1.570 -2.723 1.458 +0.27", "C15 1.580 2.731 1.460 +0.29", "C16 -1.576 -2.732 1.455 +0.30"]}, "references": {"V_Si(+1)": "One V lies on a 4-fold site of Si, with 4 C at 1.91 to 1.92 Å. The site of Si that holds V is of kind 2 of 2, which has 4 C at 1.89 to 1.90 Å in the perfect crystal."}, "primitive_cell_Å": ["3.0779 0.0000 0.0000", "-1.5390 2.6655 0.0000", "0.0000 0.0000 10.0772"], "supercell_matrix": [[0, 4, 0], [2, -1, -1], [-5, -2, 0]], "nearest_image_Å": 12.3}, "run_times": ["r²SCAN relaxation in VASP, with core levels and a triplet's single point, 2 runs (160 atoms): 508 to 634 s each on 16 vCPUs (AMD EPYC, Intel Xeon).", "r²SCAN relaxation of the perfect cell in VASP, with core levels and Bader charges (160 atoms): 369 s on 16 vCPUs (AMD EPYC).", "r²SCAN single point in VASP, and its Bader charges in critic2, 3 runs (160 atoms): 160 to 399 s each on 16 vCPUs (AMD EPYC, Intel Xeon).", "r²SCAN single points without a core hole and with each, in VASP, from a semilocal warm-up, 4 runs (160 atoms): 379 to 1,657 s each on 16 vCPUs (AMD EPYC, Intel Xeon).", "HSE06 single point without a core hole, in VASP, from a semilocal warm-up, 3 runs (160 atoms): 557 to 651 s each on 16 vCPUs (AMD EPYC, Intel Xeon).", "HSE06 single point with a core hole, in VASP, from a semilocal warm-up, 8 runs (160 atoms): 397 to 5,241 s each on 16 vCPUs (AMD EPYC, Intel Xeon).", "PBEsol single points without a core hole and with each, in VASP, from a semilocal warm-up, 4 runs (160 atoms): 191 to 702 s each on 16 vCPUs (AMD EPYC).", "PBEsol single point without a core hole, in VASP, from a semilocal warm-up (160 atoms): 72 s on 16 vCPUs (AMD EPYC)."]}